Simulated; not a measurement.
{"formula": "Mn2Mo3O8", "space_group": "P6_3mc", "property": "a U for most anions' p and metals' d shells, and the gap", "method": {"name": "ACBN0, starting from the crystal as relaxed in r²SCAN+U (U = 1.7 eV on Mn and 2.7 eV on Mo)", "program": "Octopus 16.4; Quantum ESPRESSO 7.5", "run_in": "PBEsol+U by ACBN0", "as_run": ["Octopus calculated a U, less its J, for each shell below, from its own orbitals and occupations by ACBN0, self-consistently in PBEsol, starting from the ground state's magnetic order, without spin–orbit coupling and with no atom moved."], "by_quantity": ["band gap: PBEsol with ACBN0's U's"], "in_general": "ACBN0 gives most anions' p shells and most metals' filled or filling d shells a U, from their Hartree–Fock energy, self-consistently in PBEsol without spin–orbit coupling. Its orbitals aren't orthogonalised, which can change gaps by 1 eV. A magnet starts from its ground state's order, and its orbitals' states aren't searched. On 67 crystals, four magnetic, our tests missed measured gaps by 0.5 eV on average, and by up to 2.4. Octopus calculates the U's and the bands, and Quantum ESPRESSO checks the gap with the same U's. Our own scripts read the gaps from them."}, "notes": ["Octopus calculated a U, less its J, for each shell below, from its own orbitals and occupations by ACBN0, self-consistently in PBEsol, starting from the ground state's magnetic order, without spin–orbit coupling and with no atom moved.", "The band edges were sought on the k-mesh, and at the ground state's own edges and nearest valleys."], "values": {"band_gap_by_ACBN0_in_eV": 1.43, "mean_U_of_the_most_electronegative_anion's_p_shell_by_ACBN0_in_eV": 7.3}, "structure": {"cell": {"a": 5.799, "c": 10.303}, "sites": [["Mn", "2b", "1/3", "2/3", 0], ["Mn", "2b", "1/3", "2/3", 0.4381], ["Mo", "6c", 0.1453, 0.8547, 0.7021], ["O", "2a", 0, 0, 0.0637], ["O", "2b", "1/3", "2/3", 0.8031], ["O", "6c", 0.1644, 0.8356, 0.3159], ["O", "6c", 0.4876, 0.5124, 0.5929]], "relaxed_in": "r²SCAN+U (U = 1.7 eV on Mn and 2.7 eV on Mo)", "starting_structure": "a measured one from the Crystallography Open Database"}, "notes_on_the_results": {"notes": ["Hubbard U: Mn1 3d 2.27, Mn2 3d 3.18, Mo 4d 0.95, O1 2p 6.74, O2 2p 7.56, O3 2p 7.34 and O4 2p 7.25 eV. No other shell gets one. A state counts towards a U by its share on that shell, so the U is smaller, often by half, where the shell's band mixes with another.", "Band gap: those U's give 1.43 eV (Quantum ESPRESSO, which checks it, gives 1.43 eV). In plain PBEsol, on the same structure, the gap is 0.99 eV.", "Moments in those shells, with the ground state's in atomic spheres after them: Mn1 3d 4.47 (4.03) and Mn2 3d 4.51 (4.17) μB."]}, "run_times": {"this_calculation": ["Octopus, PBEsol ACBN0 self-consistent DFT+U ground state with a second run without U (26 atoms, 32 k-points, 34×34×62 real-space grid, spin-polarised): 3.5 h on 60 vCPUs (Intel Xeon)."]}}